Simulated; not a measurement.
{"formula": "Mg6CdZnO8", "space_group": "P4/mmm", "property": "point defect", "of": {"defect": "Li on Zn's site"}, "method": {"name": "HSE06 supercell at one k-point, with the atoms held where r²SCAN left them after a search in PBEsol, and corrected for its size", "program": "VASP 6.6.1, with our DFT code for the band gap and the permittivities, and pydefect 0.10.1 for the correction"}, "notes": ["Charges from +1 to −1 were calculated, in a supercell of 80 atoms whose images lie 9.6 Å apart. There, at one mean-value k-point, away from Γ, VASP relaxed eight defect structures with PBEsol, and then, with r²SCAN, the best at each charge that the defect held. A relaxation stops, often at its first step in the second functional, once it is predicted to gain under 4 meV more in the first or 8 meV in the second, and that gain is counted. One that runs out of steps may have up to 50 meV left. The size correction (after Kumagai and Oba) uses a static permittivity of 12.9 to 15.3 by axis.", "Only the nearest neighbours are listed, so longer bonds may be left out.", "The remaining notes are on the crystal's structure and ground state.", "The gap of an oxide of Zn, Cd, In or tetravalent Sn in r²SCAN is often half the real one."], "caution": "Some of these results are doubtful; see the notes after them.", "structure": {"cell": {"a": 4.32, "c": 8.57}, "sites": [["Mg", "1a", 0, 0, 0], ["Mg", "1b", 0, 0, 0.5], ["Mg", "4i", 0, 0.5, 0.2565], ["Cd", "1c", 0.5, 0.5, 0], ["Zn", "1d", 0.5, 0.5, 0.5], ["O", "2e", 0, 0.5, 0.5], ["O", "2f", 0, 0.5, 0], ["O", "2g", 0, 0, 0.25], ["O", "2h", 0.5, 0.5, 0.2651]], "relaxed_in": "r²SCAN", "starting_structure": "a calculated one from the Materials Project"}, "values": {"host_band_gap_eV": 2.96, "stable_charges": [0, -1], "transition_levels": [{"charges": "0/-1", "above_valence_band_eV": 0.04, "below_conduction_band_eV": 2.92, "kind": "shallow acceptor"}]}, "ground_state": {"method": "r²SCAN", "program": "our DFT code", "energy_above_hull_meV_per_atom": 79, "magnetic_order": "none"}, "notes_on_the_results": {"notes": ["VASP then ran HSE06 on two of the defect's structures and on the perfect cell, with the atoms held. Those are the states that were stable in r²SCAN or might become so, and the hybrid hasn't tested any other charge. The valence-band top is the perfect cell's highest level, moved by r²SCAN's step from its k-point to the true top, and the gap of 3.0 eV is HSE06's by our DFT code.", "As the Fermi level rises through the gap, the defect's charge goes from 0 to −1. (0/−1) is shallow: no deeper state of its hole was found, and a hydrogen-like model with a calculated band mass of 0.66 free-electron masses binds it by roughly 0.043 eV. No positive state was found to be stable in the gap.", "Counting from the valence-band top, the study from r²SCAN's energies, in the same gap, has (0/−1) shallow, about 0.043 eV from the valence-band top by a hydrogen-like model.", "At a charge of −1, it has 6 O at 2.00 to 2.20 Å, where Zn had 6 O at 2.01 to 2.16 Å.", "In HSE06 some of the charge is in a band at a charge of 0, so that state is left out.", "These further numbers aren't settled. A state at a charge of 0 isn't counted, since some of the charge is in a band. If it is counted, then by HSE06's own states, at 0 and −1, (0/−1) lies 0.05 eV inside the valence band. The energy of so spread a hole depends on the cell. At its one k-point, the perfect crystal's highest filled level lies 0.37 eV below the valence-band top, and the hole gains up to 0.16 eV by exchange with itself.", "A shallow level's depth isn't the hybrid's own, since the model takes its mass and permittivity from the study in r²SCAN. HSE06 often makes so wide a gap too narrow, by a few tenths of an eV or, in the widest, by over 2 eV, so levels may lie further from one edge or both than is given, and one just inside the true gap may be missed.", "Another form of this crystal is 1 meV per atom lower, so this one may be unstable to a distortion that this supercell can't hold."], "on_the_method": {"known_error": "Only two deep acceptors' levels were checked, which were 0.06 and 0.13 eV deeper than measured."}}, "run_times": {"this_property": ["Our DFT code, r²SCAN single point (16 atoms, 64 k-points): 8 s on 4 vCPUs (Intel Xeon).", "Our DFT code, HSE06 single point (16 atoms, 64 k-points): 21 s on 16 vCPUs (Intel Xeon).", "Our DFT code, r²SCAN single point with band energies (16 atoms, 128 k-points, bands at 4 k-points): 10 s on 4 vCPUs (Intel Xeon).", "Our DFT code, r²SCAN DFPT Γ-point phonons, permittivity and Born charges with their ground state (16 atoms, 64 k-points, further k-points of its own for the field's response): 37 s on 16 vCPUs (AMD EPYC).", "pydefect, finite-size charge corrections, 13 runs: 2 to 4 s each on 4 vCPUs, summing to 33 s.", "Its runs, timed or not, include those on the perfect crystal, and the semilocal search for the defect's structures."]}}